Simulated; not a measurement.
{"title": "H₂O(g) → OH* + H*, at an adatom and the nearest rest atom (bare Ga and bare N) on GaN(000-1)-2×2 with Ga adatoms", "sort": "dissociative adsorption", "process": "epitaxy on GaN from the vapour, or its doping, pretreatment or contamination", "equation": "H₂O(g) → OH* + H*", "surface": "GaN(000-1)-2×2 with Ga adatoms: the face that ends in N, with one adatom over a hollow and one rest atom in each 2×2 unit. It is clean. The site is an adatom and the nearest rest atom (Ga and N), which are bare. In the equation, * marks a group on the surface.", "molecules": ["water"], "series": [{"series": "dissociative adsorption, as the face changes (reaction: H₂O(g) → OH* + H*; crystal: GaN; cover of the other sites: none)", "what_changes": "the face", "here": "(000-1)-2×2 with metal adatoms, at an adatom and the nearest rest atom (bare Ga and bare N)"}, {"series": "dissociative adsorption, as the reaction changes (crystal: GaN; face: (000-1)-2×2 with metal adatoms; cover of the other sites: none; at an adatom and the nearest rest atom (bare Ga and bare N))", "what_changes": "the reaction", "here": "H₂O(g) → OH* + H*"}, {"series": "dissociative adsorption, as the crystal changes (reaction: H₂O(g) → OH* + H*; face: (000-1)-2×2 with metal adatoms; cover of the other sites: none; site: an adatom and the nearest rest atom)", "what_changes": "the crystal", "here": "GaN, at an adatom and the nearest rest atom (bare Ga and bare N)"}], "method": {"slab": "The slab has 8 atomic layers, and was built at the bulk's r²SCAN+rVV10 lattice constants. Its lowest two layers are held, as is the underside's ending of H on three dangling bonds in four and NH₃ on the fourth. The top's reconstruction and cover were chosen, and weren't tested against others. For this record DFT relaxed all but the 45 held atoms of the slab's 120 (Ga₅₁N₅₁H₁₈), in a periodic cell of 11.01 by 11.01 Å at 120° (1.05 nm²) that is 27.5 Å high.", "dft": "Plane-wave PAW DFT in our DFT code, with a cutoff of 540 eV (around which the plane waves fade out), a 2×2 mesh of k-points shifted from Γ by 0.5 and 0.5 of a step, Gaussian smearing of 0.02 eV and a dipole correction. Each gas is one molecule in a box, at the same cutoff. Structures were converged on r²SCAN+rVV10's own forces, to 0.03 eV/Å unless a doubt says otherwise, by our optimiser, in which a learned potential only chooses the next point. Each energy is then a single point with a search for lower electronic states, magnetic ones included. The values in HSE06-D3(BJ), rev-vdW-DF2 and RPBE are such single points on r²SCAN+rVV10's structures, and not those methods' own minima or saddles. RPBE has no dispersion term, so can put a state that dispersion binds, as it does a large adsorbed molecule, far too high.", "search": "Paths were searched with the potential PET-MAD (PET-MAD-S 1.6, learned from r²SCAN without spin), with D3(BJ) added. From 2 choices of reacting atoms it relaxed 96 poses with the bonds half made, tried to climb from 4 of them to saddles, and drove the bonds from 10 other starts, and found 7 paths, repeats included. The choices were of these sorts: OH goes to the Ga adatom and H to the N rest atom; OH goes to the N rest atom and H to the Ga adatom. One of the lowest paths was then tried in DFT. A lower path, or another reaction altogether, may exist. Any barrier between the gas and the path's start wasn't searched for in DFT.", "zero_point_terms": "They are harmonic, from the vibrations of 11 atoms at and around the reacting bonds, with all the others held. Each is for r²SCAN+rVV10's own states, and needn't suit a method whose value is between others."}, "known_errors": ["This sort of step missed our check against measurements. Against 3 measured activation energies of hydrides' and HCl's sticking on Si(001) and Ge(001), with zero-point terms added and the lowest of our mechanisms for each, r²SCAN+rVV10 was off by 0.33 eV on average (98% of their mean size), and too low in each. On the same structures the error was 0.26 eV (77%) in HSE06-D3(BJ), 0.21 eV (62%) in rev-vdW-DF2, 0.19 eV (57%) in RPBE. An apparent activation energy of sticking is only a rough measure of the saddle's energy from the gas.", "In 94 random steps of this kind, a second search with two to four times the tries found a path more than 0.1 eV lower, or one with no barrier, in 6, where barriers averaged 1.0 eV. Six slower ones hadn't ended, and neither search can find a mechanism that wasn't among its routes.", "On our structures, mostly of non-metals, VASP's single points repeated 133 of r²SCAN+rVV10's barriers to 0.008 eV on average (1% of their mean size), and 159 reaction energies to 0.012 eV (1%). A finer k-mesh moved such values by under 0.01 eV on average (under 1%), and by 0.17 eV at most.", "Energies are electronic ones, extrapolated to no smearing, with no zero-point, thermal or entropy terms and no spin–orbit coupling. They hold for this slab and coverage, and the slab's size wasn't varied for this case."], "reacting_bonds": {"site_and_mechanism": "OH goes to the Ga adatom and H to the N rest atom", "bonds_to_form": ["O121–Ga119", "H122–N4"], "bonds_to_break": ["O121–H122"]}, "outcome": "No barrier was found along this path. DFT followed it downhill to the reacted state. It starts 0.27 eV below the reactants apart, with the gas's nearest atom 3.3 Å from one of the surface's.", "values": [{"quantity": "barrier from the path's start to its end", "definition": "No saddle was found, in r²SCAN+rVV10. The other methods didn't test that.", "eV": {"r²SCAN+rVV10": 0.0}}, {"quantity": "reaction energy", "definition": "The energy of the path's end less that of the reactants apart. It's negative where the step releases energy. The product is the minimum in which this path ends, and may not be the lowest.", "eV": {"r²SCAN+rVV10": -3.12, "HSE06-D3(BJ)": -3.24, "rev-vdW-DF2": -2.84, "RPBE": -2.65}, "agreement": "The slab's 3 methods with dispersion agree on the sign, and span 0.40 eV, or 13% of r²SCAN+rVV10's value. RPBE, without dispersion, has the same sign as r²SCAN+rVV10.", "zero_point_term_to_add_eV": {"r²SCAN+rVV10": 0.1}}], "states": {"about": "All of these are r²SCAN+rVV10's, unless a key names another method. An atom's number is its place in the cell, and a bonded neighbour is any atom within about 1.3 times the sum of the covalent radii, which at a saddle can be a mere contact. Energies count from the surface before the step, with any arriving gas far away. Stiff vibrations are the harmonic ones above 1300 cm⁻¹, of the atoms around the reacting bonds alone. A slab's gap and edges are those of the whole thin slab at its k-points, surface states and underside included, so they aren't the material's own. Those points omit Γ, so they can overstate even the slab's gap, and serve only to compare states. Where a molecule has no bound empty level, its LUMO is a state of its box. The dipole is the whole cell's, and is positive where its positive end is on top.", "in_order": [{"state": "the surface before the step", "is": "a minimum", "bonded_neighbours_Å": {"N4": "Ga16 1.85, Ga13 1.85, Ga18 1.85", "Ga119": "N5 1.95, N8 1.95, N10 1.95"}, "bader_charges_e": {"N4": -1.61, "Ga119": 1.39}, "gap_eV": {"r²SCAN+rVV10": 1.22, "HSE06-D3(BJ)": 1.92}, "band_edges_from_the_vacuum_eV": {"r²SCAN+rVV10": {"highest_filled": -5.01, "lowest_empty": -3.78}, "HSE06-D3(BJ)": {"highest_filled": -5.23, "lowest_empty": -3.3}}, "dipole_e_Å": -0.21}, {"state": "the arriving gas", "is": "a molecule of H₂O", "lengths_Å": {"O121–H122": 0.96}, "stiff_vibrations_per_cm": [1642, 3812, 3915], "bonded_neighbours_Å": {"O121": "H122 0.96, H123 0.96", "H122": "O121 0.96"}, "bader_charges_e": {"O121": -1.14, "H122": 0.57}, "homo_lumo_gap_eV": {"r²SCAN+rVV10": 7.22, "HSE06-D3(BJ)": 7.97}}, {"state": "the path's start", "is": "no minimum, but the point from which DFT's free relaxation began, as the potential's search placed it", "energy_eV": -0.27, "lengths_Å": {"O121–Ga119": 3.49, "H122–N4": 3.26, "O121–H122": 0.96}}, {"state": "the path's end", "is": "a minimum", "energy_eV": -3.12, "lengths_Å": {"O121–Ga119": 1.78, "H122–N4": 1.02, "O121–H122": 4.08}, "stiff_vibrations_per_cm": [3470, 3842], "bonded_neighbours_Å": {"N4": "H122 1.02, Ga13 1.91, Ga16 1.92, Ga18 1.94", "Ga119": "O121 1.78, N10 2.03, N5 2.04, N8 2.08", "O121": "H123 0.96, Ga119 1.78", "H122": "N4 1.02"}, "bader_charges_e": {"N4": -1.49, "Ga119": 1.74, "O121": -1.2, "H122": 0.38, "sum over the atoms from the gas": -0.26}, "gap_eV": {"r²SCAN+rVV10": 1.11, "HSE06-D3(BJ)": 1.85}, "dipole_e_Å": -0.45}]}, "structures": {"about": "Positions in Å of the reacting groups and the atoms that hold them, with the vacuum along +z. The slab is periodic in its plane, so two bonded atoms may be printed a cell apart. The minima and saddles are r²SCAN+rVV10's.", "the path's start": "N4 4.59 1.58 16.67; N5 1.91 3.27 16.73; N8 4.47 4.75 16.73; N10 1.91 6.24 16.74; Ga13 3.74 0.10 15.96; Ga16 6.30 1.58 15.96; Ga18 3.74 3.06 15.96; Ga119 2.77 4.74 17.69; O121 3.88 2.90 20.44; H122 4.34 2.32 19.83; H123 4.47 3.01 21.19", "the path's end": "N4 4.58 1.60 16.56; N5 1.91 3.29 16.75; N8 4.46 4.76 16.75; N10 1.90 6.23 16.75; Ga13 3.69 0.04 15.92; Ga16 6.38 1.59 15.92; Ga18 3.66 3.20 15.93; Ga119 2.72 4.77 17.90; O121 2.77 4.62 19.67; H122 4.57 1.61 17.58; H123 3.32 5.30 20.07"}, "run_times": ["relaxations with the learned potential PET-MAD and D3(BJ) (120 atoms): 26 s on 8 vCPUs (Intel Xeon).", "search for the step's paths with the learned potential PET-MAD and D3(BJ) (123 atoms): 1,854 s on 16 vCPUs (AMD EPYC).", "r²SCAN+rVV10 relaxation in our DFT code, with the learned potential PET-MAD choosing the steps, 3 runs (120 to 123 atoms): 71 to 370 s each on 16 vCPUs (AMD EPYC).", "r²SCAN+rVV10 single point in our DFT code, with a search for lower electronic states, 5 runs (120 to 123 atoms): 143 to 281 s each on 16 vCPUs (AMD EPYC, Intel Xeon).", "r²SCAN+rVV10 relaxation of a molecule in our DFT code, with the learned potential PET-MAD choosing the steps (3 atoms): 17 s on 8 vCPUs (AMD EPYC).", "r²SCAN+rVV10 single point of a molecule in our DFT code, with a search for lower electronic states (3 atoms): 13 s on 8 vCPUs (AMD EPYC).", "r²SCAN+rVV10 search for saddles and their ends in our DFT code, with the learned potential PET-MAD choosing the steps (123 atoms): 828 s on 16 vCPUs (Intel Xeon).", "rev-vdW-DF2 single point of a molecule in our DFT code, with a search for lower electronic states (3 atoms): 9 s on 8 vCPUs (AMD EPYC).", "RPBE single point of a molecule in our DFT code, with a search for lower electronic states (3 atoms): 5 s on 8 vCPUs (AMD EPYC).", "HSE06-D3(BJ) single point of a molecule in our DFT code, with a search for lower electronic states (3 atoms): 10 s on 8 vCPUs (AMD EPYC).", "rev-vdW-DF2 single point in our DFT code, with a search for lower electronic states, 2 runs (120 to 123 atoms): 124 to 136 s each on 16 vCPUs (AMD EPYC).", "RPBE single point in our DFT code, with a search for lower electronic states, 2 runs (120 to 123 atoms): 80 to 398 s each on 16 vCPUs (AMD EPYC, Intel Xeon).", "HSE06-D3(BJ) single point in our DFT code, with a search for lower electronic states, 2 runs (120 to 123 atoms): 1,132 to 1,570 s each on 16 vCPUs (AMD EPYC, Intel Xeon).", "r²SCAN+rVV10 force constants by finite differences in our DFT code, 2 runs (120 to 123 atoms): 783 to 1,752 s each on 16 vCPUs (AMD EPYC, Intel Xeon).", "r²SCAN+rVV10 force constants by finite differences in our DFT code (3 atoms): 33 s on 8 vCPUs (AMD EPYC)."]}